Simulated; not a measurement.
{"formula": "K3YBi2Se6", "space_group": "C2/m", "property": "relaxed structure and formation energy", "method": {"name": "r²SCAN+rVV10", "program": "dft"}, "notes": ["A learned potential took the relaxation's first steps, and DFT finished it. No distortion of lower symmetry was looked for, except any that an order of spins or orbitals brings, so the crystal may be unstable against one.", "The values with spin–orbit coupling rest on a further run, with no atom moved. All the others leave it out. In our tests on four compounds of Pb, formation energies lay 0.12 eV per atom below measured enthalpies on average without the coupling, and 0.03 below with it.", "The hull is built from a list of measured and predicted phases of these elements, in the same method. Most of those were relaxed by a learned potential and then loosely by DFT, which in a few left the potential's cell as it was.", "In our tests the cohesive energies of 22 transition metals missed by 0.4 eV per atom on average, and a compound carries its elements' errors in proportion.", "Without spin–orbit coupling, which lowers free atoms of Tl, Pb, Bi and Po, the cohesive energy is too high.", "A label such as K1 counts that element's sites, in the structure's order.", "The formation energy is relative to bcc K, hcp Y (ferromagnetic in r²SCAN+rVV10, unlike the real metal; the moments lower that metal by about 40 meV per Y atom), rhombohedral Bi and trigonal Se.", "Our list of phases has no other structure of this formula, so none was compared.", "Without spin–orbit coupling, the gap in r²SCAN+rVV10 of a compound of Pb, Bi or Po can be far wider than the real one, as it is in PbTe and Bi₂Te₃.", "With spin–orbit coupling a gap in r²SCAN+rVV10 is usually too narrow, so it needn't be nearer the real one than the gap without."], "structure": {"cell": {"a": 7.348, "b": 12.722, "c": 7.962, "beta": 107.9}, "sites": [["K", "2a", 0, 0, 0], ["K", "4g", 0, 0.3303, 0], ["Y", "2d", 0, 0.5, 0.5], ["Bi", "4h", 0, 0.1663, 0.5], ["Se", "4i", 0.2445, 0, 0.7134], ["Se", "8j", 0.2341, 0.3367, 0.7123]], "relaxed_in": "r²SCAN+rVV10", "before_relaxation": {"source": "a calculated one from the Alexandria database", "space_group": "C2/m", "cell": {"a": 7.437, "b": 12.88, "c": 8.099, "beta": 107.81}, "sites": [["K", "2a", 0, 0, 0], ["K", "4g", 0, 0.3301, 0], ["Y", "2d", 0, 0.5, 0.5], ["Bi", "4h", 0, 0.1662, 0.5], ["Se", "4i", 0.2438, 0, 0.71], ["Se", "8j", 0.2327, 0.3369, 0.709]]}}, "values": {"formation_energy_eV_per_atom": -1.305, "energy_above_hull_meV_per_atom": 0, "cohesive_energy_eV_per_atom": 3.67, "band_gap_eV": 2.2, "gap_is_direct": false, "least_direct_gap_eV": 2.28, "density_g_per_cm3": 5.15, "volume_Å3_per_atom": 29.51, "magnetic_order": "none", "formation_energy_with_spin_orbit_eV_per_atom": -1.253, "band_gap_with_spin_orbit_eV": 1.62, "least_direct_gap_with_spin_orbit_eV": 1.7, "dimensions_of_bonding": 3, "is_polar": false, "nearest_neighbours_Å": {"Y–Se": 2.89, "Bi–Se": 2.95, "K–Se": 3.26}, "neighbours": {"K1": "6 Se (4 at 3.26 and 2 at 3.31 Å) [KSe₆ octahedron, angles 79 to 101°]", "K2": "6 Se (2 at 3.26, 2 at 3.28 and 2 at 3.29 Å) [KSe₆ octahedron, angles 79 to 100°]", "Y": "6 Se at 2.89 Å [YSe₆ octahedron]", "Bi": "6 Se at 2.95 Å [BiSe₆ octahedron, angles 86 to 93°]", "Se1": "1 Y at 2.89 Å, 2 Bi at 2.95 Å and 3 K (2 at 3.28 and 1 at 3.31 Å)", "Se2": "1 Y at 2.89 Å, 2 Bi at 2.95 Å and 3 K (2 at 3.26 and 1 at 3.29 Å)"}, "lowest_mixture_of_other_formulas": [{"formula": "KBiSe2", "space_group": "R-3m", "share_of_atoms": 0.667, "formation_energy_eV_per_atom": -0.928}, {"formula": "KYSe2", "space_group": "R-3m", "share_of_atoms": 0.333, "formation_energy_eV_per_atom": -2.06, "structure_is_by_analogy": true}], "energy_above_that_mixture_meV_per_atom": 0}, "notes_on_the_results": {"notes": ["Through its 6 Se, Y shares edges with 6 Bi. Through its 6 Se, Bi shares edges with 3 Y and 3 Bi. That count leaves out K.", "No moments survive from a start with parallel spins.", "The band gap is indirect, from the zone-boundary point k = (0.5, 0.5, 0) to the zone-boundary point k = (0, 0, 0.5). The least direct gap lies at the zone-boundary point k = (0, 0, 0.5). Here k is in the reciprocal axes of the conventional cell."], "on_the_method": {"known_error": "On compounds with a large volume per atom in our tests, it missed measured formation enthalpies by 0.06 eV per atom and volumes by 1.7% on average. Its competing phases and elements may have used any of our builds. Put on one zero, their energies agreed within 0.13 meV per atom in nine of ten, but about one magnetic run in fifty ended in another state."}}, "run_times": {"relaxation_and_ground_state": ["The learned potential PET-MAD, first guess at the structure, which DFT may not use (12 atoms): 11 s on 4 vCPUs (AMD EPYC).", "r²SCAN+rVV10 single point, 2 runs (12 atoms, 3×3×3 k-mesh): 7 s and 11 s (spin-polarised) on 4 vCPUs (AMD EPYC).", "r²SCAN+rVV10 single point (12 atoms, 5×5×5 k-mesh): 10 s on 16 vCPUs (Intel Xeon).", "r²SCAN+rVV10 relaxation (12 atoms, 3×3×3 k-mesh, 5 steps): 11 s on 16 vCPUs (Intel Xeon).", "r²SCAN+rVV10 single point with band energies, 2 runs (12 atoms, 3×3×3 k-mesh): 10 s (bands at 32 k-points) and 13 s (bands at 70 k-points) on 16 vCPUs (Intel Xeon).", "r²SCAN+rVV10+SOC single point with band energies, 2 runs (12 atoms, 3×3×3 k-mesh): 16 s (bands at 9 k-points) and 17 s (with a search for the band edges over many further k-points) on 16 vCPUs (Intel Xeon).", "Together these used 22 vCPU-minutes."]}}